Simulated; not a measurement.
{"formula": "RbLiPuO3", "space_group": "P2_1/m", "property": "magnetic ground state among collinear orders", "method": {"name": "r²SCAN+U (U = 1 eV on Pu)", "program": "dft", "known_error": "Our tests don't give its error for the magnetic order of a compound of Np or Pu, and it can choose the wrong order, or give one to a crystal that really has none."}, "notes": ["The moments are spins alone, and a site's is that within a sphere whose radius is about 0.4 of its atom's shortest bond.", "A label such as O1 counts that element's sites, in the structure's order.", "The values with spin–orbit coupling rest on a further run, with no atom moved and the spins started along c. All the others leave it out. A small change in an actinide's spin doesn't show that the coupling matters little.", "The moments on plutonium are the spins alone, without the orbital moment, which opposes the spin and is usually as large or larger. The real moments on plutonium, and their order, may be quite different, or they may vanish."], "caution": "Some of these results are doubtful; see the notes after them.", "structure": {"cell": {"a": 7.746, "b": 3.559, "c": 7.724, "beta": 107.68}, "sites": [["Rb", "2e", 0.2452, 0.25, 0.2917], ["Li", "2e", 0.906, 0.25, 0.4288], ["Pu", "2e", 0.3404, 0.25, 0.8206], ["O", "2e", 0.0595, 0.25, 0.6724], ["O", "2e", 0.6434, 0.25, 0.3496], ["O", "2e", 0.6425, 0.25, 0.978]], "relaxed_in": "r²SCAN+U (U = 1 eV on Pu)", "starting_structure": "a calculated one from the Alexandria database"}, "values": {"magnetic_order": "ferromagnetic", "kind_of_order_is_decided_in_this_method": false, "net_moment_μB_per_formula_unit": 4.0, "magnetisation_T": 0.46, "site_moments_μB": {"Pu": 3.5, "O1": -0.05, "O2": -0.04, "O3": -0.06}, "with_spin_orbit": {"sizes_of_spin_moments_μB": {"Pu": 3.34}, "net_spin_moment_μB_per_formula_unit": 3.85}, "without_it_on_the_same_k_points": {"sizes_of_spin_moments_μB": {"Pu": 3.5}, "net_spin_moment_μB_per_formula_unit": 4.0}, "list_of_orders": [{"order": "parallel spins", "energy_meV_per_magnetic_atom": 0}, {"order": "spins opposed in none of the Pu–Pu pairs at 3.56 Å, none at 3.58 Å, none at 6.30 Å and all at 6.42 Å", "energy_meV_per_magnetic_atom": 0.0}, {"order": "spins opposed in none of the Pu–Pu pairs at 3.56 Å, none at 3.58 Å, all at 6.30 Å and all at 6.42 Å", "energy_meV_per_magnetic_atom": 0.2}, {"order": "spins opposed in none of the Pu–Pu pairs at 3.56 Å, none at 3.58 Å, all at 6.30 Å and none at 6.42 Å", "energy_meV_per_magnetic_atom": 0.3}, {"order": "spins opposed in all of the Pu–Pu pairs at 3.56 Å, half at 3.58 Å, half at 6.30 Å and half at 6.42 Å", "energy_meV_per_magnetic_atom": 2.3}]}, "ground_state": {"method": "r²SCAN+U", "program": "dft", "energy_above_hull_meV_per_atom": 22}, "notes_on_the_results": {"notes": ["By their coarse meshes of k-points, the list's energies can be several meV off.", "The magnetic order is undecided, since the lowest states are too close to rank with confidence. One of them has opposed spins and no net moment, and the values are for another.", "This is the lowest state found from ten collinear starts. The list's distances and energies, per Pu, are from rougher runs with fewer k-points, on the structure relaxed from parallel spins. With the full k-points, and relaxed only where that promised a gain, the best other state lies within 0.1 meV per Pu of it. In the rougher runs, an opposed order at +2.3 meV per Pu has a gap in r²SCAN+U that is 0.54 eV wider than parallel spins'. The list leaves out further states, from +0.9 up.", "The electrons with a U may settle in several states, and this is the lowest that a search found in this cell."]}}